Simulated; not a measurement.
{"material": "amorphous Hf₀.₈Y₀.₂O₁.₃₈N₀.₃₅ on GaN", "family": "amorphous insulators on GaN and silicon carbide", "design": {"channel": "GaN", "host": "Hf", "guest": "Y", "share": 0.2, "nitrogen": 0.2}, "what": "one periodic stack of amorphous Hf₀.₈Y₀.₂O₁.₃₈N₀.₃₅ and GaN(0001), with two interfaces", "formula": "Ga120Hf32Y8H18N136O61", "method": "Quenched from the melt with the learned potential PET-MAD, and partly relaxed in r²SCAN with the channel's inner planes held. The barriers use this stack's line-up, HSE06 edges for the channel, and dielectric-dependent PBE0 edges for the vibrating glass. The channel is two mirrored halves, whose backs are capped with hydrogen and face each other across a gap.", "check_against_measurements": {"summary": "Barriers for holes were compared with 18 photoemission values from three groups, mostly of simple oxides on GaN. A change of insulator within one group's values was 0.63 eV off, against 1.03 eV for predicting no change, but among the metal oxides alone it was hardly better than predicting no change. Barriers for electrons failed the same check (1.6 eV off, no better than no change), and oxynitrides, the interface's own dipole and the other properties are unchecked.", "properties": {"barrier for holes": {"bar": "missed, with an error in a change of 0.63 eV, where 0.5 was allowed and predicting no change gives 1.03", "least_change_taken_as_resolved": "0.65 eV"}}, "failed": {"barrier for electrons": "an error in a change of 1.63 eV, against a bar of 0.50 and 1.60 for predicting no change"}}, "known_limit": "Against 12 measured cases on GaN and SiC, ten of this method's conduction edges were within about 0.8 eV, as often high as low. MgO's was about 3 eV too low, and that of an oxide of Al and Ti 1.5 eV too high. So a change in the barrier for electrons between insulators was no better than predicting none.", "caveats": ["By our own rule, a cell is partly crystallised if its cations' strongest Bragg peak is over half a perfect crystal's. Glassy ones have 0.15 to 0.4 of it, and some lie between.", "The hybrid's gaps of these glasses can miss those of real films by about 2 eV either way. Silica's is 9.9 eV against a measured 8.9 (Afanas'ev and Stesmans, 2000), and MgO's barriers on GaN are 2.3 eV for holes and 0.1 for electrons, against a measured 1.2 and 2.8 (Supardan and colleagues, 2019)."], "against_photoemission": "This very pair wasn't compared. In the check's HfO₂ on GaN, the barrier for holes is 0.31 eV above the median of 2 series of measurements (whose values span 1.3 eV). Nitrogen moves the valence edge, and this design may miss by another amount.", "quench_ps": 13.8, "partly_crystallised": false, "strongest_bragg_peak_of_the_cations": 0.357, "barriers_ev": {"electrons": 1.421, "holes": 0.188}, "r2scan_gap_at_one_k_point_ev": 1.98, "largest_force_left_ev_angstrom": 0.102, "structure_from_learned_potential": {"lattice_angstrom": [[9.567, 5.524, 0.0], [-9.567, 5.524, 0.0], [0.0, 0.0, 44.988]], "sites_fractional": [["Ga", 0.9991, 0.5054, 0.6244], ["Ga", 0.1761, 0.8406, 0.6252], ["Ga", 0.0042, 0.005, 0.6235], ["Ga", 0.1674, 0.3375, 0.6223], ["Ga", 0.3362, 0.6706, 0.6237], ["Ga", 0.3391, 0.172, 0.6225], ["Ga", 0.5024, 0.501, 0.6247], ["Ga", 0.669, 0.8354, 0.623], ["Ga", 0.5054, 0.0019, 0.6243], ["Ga", 0.6674, 0.3366, 0.6233], ["Ga", 0.8361, 0.6704, 0.6225], ["Ga", 0.8372, 0.1726, 0.6233], ["N", 0.1699, 0.6714, 0.6105], ["N", 0.3406, 0.0053, 0.6096], ["N", 0.1706, 0.1715, 0.6093], ["N", 0.3352, 0.5034, 0.6096], ["N", 0.5029, 0.8358, 0.6095], ["N", 0.5015, 0.3372, 0.6087], ["N", 0.6674, 0.669, 0.6098], ["N", 0.8356, 0.0033, 0.6096], ["N", 0.6691, 0.1688, 0.6101], ["N", 0.8336, 0.5034, 0.6083], ["N", 0.0066, 0.8386, 0.6101], ["N", 0.0022, 0.3382, 0.6092], ["Ga", 0.1668, 0.6672, 0.5666], ["Ga", 0.3341, 0.0003, 0.5661], ["Ga", 0.1672, 0.1673, 0.5658], ["Ga", 0.3339, 0.5006, 0.5661], ["Ga", 0.5002, 0.8337, 0.5659], ["Ga", 0.5004, 0.3341, 0.5657], ["Ga", 0.6665, 0.6665, 0.5661], ["Ga", 0.8337, 0.0005, 0.566], ["Ga", 0.6668, 0.1669, 0.5662], ["Ga", 0.8334, 0.5002, 0.5657], ["Ga", 0.0013, 0.8339, 0.5663], ["Ga", 0.0002, 0.3342, 0.5658], ["N", 0.0, 0.5, 0.5517], ["N", 0.1667, 0.8333, 0.5517], ["N", 0.0, 0.0, 0.5517], ["N", 0.1667, 0.3333, 0.5517], ["N", 0.3333, 0.6667, 0.5517], ["N", 0.3333, 0.1667, 0.5517], ["N", 0.5, 0.5, 0.5517], ["N", 0.6667, 0.8333, 0.5517], ["N", 0.5, 0.0, 0.5517], ["N", 0.6667, 0.3333, 0.5517], ["N", 0.8333, 0.6667, 0.5517], ["N", 0.8333, 0.1667, 0.5517], ["Ga", 0.0, 0.5, 0.5082], ["Ga", 0.1667, 0.8333, 0.5082], ["Ga", 0.0, 0.0, 0.5082], ["Ga", 0.1667, 0.3333, 0.5082], ["Ga", 0.3333, 0.6667, 0.5082], ["Ga", 0.3333, 0.1667, 0.5082], ["Ga", 0.5, 0.5, 0.5082], ["Ga", 0.6667, 0.8333, 0.5082], ["Ga", 0.5, 0.0, 0.5082], ["Ga", 0.6667, 0.3333, 0.5082], ["Ga", 0.8333, 0.6667, 0.5082], ["Ga", 0.8333, 0.1667, 0.5082], ["N", 0.1667, 0.6667, 0.494], ["N", 0.3333, 1.0, 0.494], ["N", 0.1667, 0.1667, 0.494], ["N", 0.3333, 0.5, 0.494], ["N", 0.5, 0.8333, 0.494], ["N", 0.5, 0.3333, 0.494], ["N", 0.6667, 0.6667, 0.494], ["N", 0.8333, 1.0, 0.494], ["N", 0.6667, 0.1667, 0.494], ["N", 0.8333, 0.5, 0.494], ["N", 0.0, 0.8333, 0.494], ["N", 1.0, 0.3333, 0.494], ["Ga", 0.1667, 0.6667, 0.4505], ["Ga", 0.3333, 1.0, 0.4505], ["Ga", 0.1667, 0.1667, 0.4505], ["Ga", 0.3333, 0.5, 0.4505], ["Ga", 0.5, 0.8333, 0.4505], ["Ga", 0.5, 0.3333, 0.4505], ["Ga", 0.6667, 0.6667, 0.4505], ["Ga", 0.8333, 1.0, 0.4505], ["Ga", 0.6667, 0.1667, 0.4505], ["Ga", 0.8333, 0.5, 0.4505], ["Ga", 0.0, 0.8333, 0.4505], ["Ga", 1.0, 0.3333, 0.4505], ["N", 0.0, 0.5, 0.4363], ["N", 0.1667, 0.8333, 0.4363], ["N", 0.0, 0.0, 0.4363], ["N", 0.1667, 0.3333, 0.4363], ["N", 0.3333, 0.6667, 0.4363], ["N", 0.3333, 0.1667, 0.4363], ["N", 0.5, 0.5, 0.4363], ["N", 0.6667, 0.8333, 0.4363], ["N", 0.5, 0.0, 0.4363], ["N", 0.6667, 0.3333, 0.4363], ["N", 0.8333, 0.6667, 0.4363], ["N", 0.8333, 0.1667, 0.4363], ["Ga", 0.0, 0.5, 0.3927], ["Ga", 0.1667, 0.8333, 0.3927], ["Ga", 0.0, 0.0, 0.3927], ["Ga", 0.1667, 0.3333, 0.3927], ["Ga", 0.3333, 0.6667, 0.3927], ["Ga", 0.3333, 0.1667, 0.3927], ["Ga", 0.5, 0.5, 0.3927], ["Ga", 0.6667, 0.8333, 0.3927], ["Ga", 0.5, 0.0, 0.3927], ["Ga", 0.6667, 0.3333, 0.3927], ["Ga", 0.8333, 0.6667, 0.3927], ["Ga", 0.8333, 0.1667, 0.3927], ["N", 0.1667, 0.6667, 0.3785], ["N", 0.3333, 1.0, 0.3785], ["N", 0.1667, 0.1667, 0.3785], ["N", 0.3333, 0.5, 0.3785], ["N", 0.5, 0.8333, 0.3785], ["N", 0.5, 0.3333, 0.3785], ["N", 0.6667, 0.6667, 0.3785], ["N", 0.8333, 1.0, 0.3785], ["N", 0.6667, 0.1667, 0.3785], ["N", 0.8333, 0.5, 0.3785], ["N", 0.0, 0.8333, 0.3785], ["N", 1.0, 0.3333, 0.3785], ["H", 0.3333, 1.0, 0.3558], ["H", 0.1667, 0.1667, 0.3558], ["H", 0.3333, 0.5, 0.3558], ["H", 0.5, 0.8333, 0.3558], ["H", 0.6667, 0.6667, 0.3558], ["H", 0.6667, 0.1667, 0.3558], ["H", 0.8333, 0.5, 0.3558], ["H", 0.0, 0.8333, 0.3558], ["H", 1.0, 0.3333, 0.3558], ["Ga", 0.001, 0.5035, 0.9993], ["Ga", 0.1631, 0.8283, 0.0003], ["Ga", 0.002, 0.0006, 0.9999], ["Ga", 0.1642, 0.3322, 1.0], ["Ga", 0.3311, 0.6637, 0.0007], ["Ga", 0.3285, 0.1657, 0.9984], ["Ga", 0.4967, 0.4956, 0.0023], ["Ga", 0.6627, 0.8301, 0.9999], ["Ga", 0.4944, 0.9968, 0.9983], ["Ga", 0.667, 0.3352, 0.9982], ["Ga", 0.8309, 0.6625, 0.9989], ["Ga", 0.835, 0.1673, 0.0079], ["N", 0.1649, 0.6648, 0.0151], ["N", 0.33, 0.9994, 0.0134], ["N", 0.1654, 0.1656, 0.0145], ["N", 0.3287, 0.4957, 0.0154], ["N", 0.4986, 0.835, 0.0142], ["N", 0.4985, 0.3267, 0.0135], ["N", 0.6658, 0.6644, 0.015], ["N", 0.8334, 0.9986, 0.0142], ["N", 0.6647, 0.1655, 0.0126], ["N", 0.8322, 0.4971, 0.014], ["N", 0.9979, 0.832, 0.0138], ["N", 0.999, 0.3372, 0.0147], ["Ga", 0.1666, 0.6666, 0.058], ["Ga", 0.3327, 0.0001, 0.0571], ["Ga", 0.1671, 0.1665, 0.0577], ["Ga", 0.3327, 0.4996, 0.0582], ["Ga", 0.4998, 0.8337, 0.0575], ["Ga", 0.4995, 0.3319, 0.0574], ["Ga", 0.6671, 0.6663, 0.0578], ["Ga", 0.8335, 0.9977, 0.0585], ["Ga", 0.6642, 0.1666, 0.0579], ["Ga", 0.8334, 0.4999, 0.0573], ["Ga", 0.9998, 0.8327, 0.0574], ["Ga", 0.0022, 0.3363, 0.0586], ["N", 0.0, 0.5, 0.072], ["N", 0.1667, 0.8333, 0.072], ["N", 0.0, 0.0, 0.072], ["N", 0.1667, 0.3333, 0.072], ["N", 0.3333, 0.6667, 0.072], ["N", 0.3333, 0.1667, 0.072], ["N", 0.5, 0.5, 0.072], ["N", 0.6667, 0.8333, 0.072], ["N", 0.5, 0.0, 0.072], ["N", 0.6667, 0.3333, 0.072], ["N", 0.8333, 0.6667, 0.072], ["N", 0.8333, 0.1667, 0.072], ["Ga", 0.0, 0.5, 0.1155], ["Ga", 0.1667, 0.8333, 0.1155], ["Ga", 0.0, 0.0, 0.1155], ["Ga", 0.1667, 0.3333, 0.1155], ["Ga", 0.3333, 0.6667, 0.1155], ["Ga", 0.3333, 0.1667, 0.1155], ["Ga", 0.5, 0.5, 0.1155], ["Ga", 0.6667, 0.8333, 0.1155], ["Ga", 0.5, 0.0, 0.1155], ["Ga", 0.6667, 0.3333, 0.1155], ["Ga", 0.8333, 0.6667, 0.1155], ["Ga", 0.8333, 0.1667, 0.1155], ["N", 0.1667, 0.6667, 0.1297], ["N", 0.3333, 1.0, 0.1297], ["N", 0.1667, 0.1667, 0.1297], ["N", 0.3333, 0.5, 0.1297], ["N", 0.5, 0.8333, 0.1297], ["N", 0.5, 0.3333, 0.1297], ["N", 0.6667, 0.6667, 0.1297], ["N", 0.8333, 1.0, 0.1297], ["N", 0.6667, 0.1667, 0.1297], ["N", 0.8333, 0.5, 0.1297], ["N", 0.0, 0.8333, 0.1297], ["N", 1.0, 0.3333, 0.1297], ["Ga", 0.1667, 0.6667, 0.1732], ["Ga", 0.3333, 1.0, 0.1732], ["Ga", 0.1667, 0.1667, 0.1732], ["Ga", 0.3333, 0.5, 0.1732], ["Ga", 0.5, 0.8333, 0.1732], ["Ga", 0.5, 0.3333, 0.1732], ["Ga", 0.6667, 0.6667, 0.1732], ["Ga", 0.8333, 1.0, 0.1732], ["Ga", 0.6667, 0.1667, 0.1732], ["Ga", 0.8333, 0.5, 0.1732], ["Ga", 0.0, 0.8333, 0.1732], ["Ga", 1.0, 0.3333, 0.1732], ["N", 0.0, 0.5, 0.1874], ["N", 0.1667, 0.8333, 0.1874], ["N", 0.0, 0.0, 0.1874], ["N", 0.1667, 0.3333, 0.1874], ["N", 0.3333, 0.6667, 0.1874], ["N", 0.3333, 0.1667, 0.1874], ["N", 0.5, 0.5, 0.1874], ["N", 0.6667, 0.8333, 0.1874], ["N", 0.5, 0.0, 0.1874], ["N", 0.6667, 0.3333, 0.1874], ["N", 0.8333, 0.6667, 0.1874], ["N", 0.8333, 0.1667, 0.1874], ["Ga", 0.0, 0.5, 0.2309], ["Ga", 0.1667, 0.8333, 0.2309], ["Ga", 0.0, 0.0, 0.2309], ["Ga", 0.1667, 0.3333, 0.2309], ["Ga", 0.3333, 0.6667, 0.2309], ["Ga", 0.3333, 0.1667, 0.2309], ["Ga", 0.5, 0.5, 0.2309], ["Ga", 0.6667, 0.8333, 0.2309], ["Ga", 0.5, 0.0, 0.2309], ["Ga", 0.6667, 0.3333, 0.2309], ["Ga", 0.8333, 0.6667, 0.2309], ["Ga", 0.8333, 0.1667, 0.2309], ["N", 0.1667, 0.6667, 0.2452], ["N", 0.3333, 1.0, 0.2452], ["N", 0.1667, 0.1667, 0.2452], ["N", 0.3333, 0.5, 0.2452], ["N", 0.5, 0.8333, 0.2452], ["N", 0.5, 0.3333, 0.2452], ["N", 0.6667, 0.6667, 0.2452], ["N", 0.8333, 1.0, 0.2452], ["N", 0.6667, 0.1667, 0.2452], ["N", 0.8333, 0.5, 0.2452], ["N", 0.0, 0.8333, 0.2452], ["N", 1.0, 0.3333, 0.2452], ["H", 0.3333, 1.0, 0.2678], ["H", 0.1667, 0.1667, 0.2678], ["H", 0.3333, 0.5, 0.2678], ["H", 0.5, 0.8333, 0.2678], ["H", 0.6667, 0.6667, 0.2678], ["H", 0.6667, 0.1667, 0.2678], ["H", 0.8333, 0.5, 0.2678], ["H", 0.0, 0.8333, 0.2678], ["H", 1.0, 0.3333, 0.2678], ["N", 0.9727, 0.4917, 0.6652], ["Hf", 0.8381, 0.0066, 0.6875], ["N", 0.1561, 0.5244, 0.8935], ["O", 0.288, 0.3552, 0.9141], ["O", 0.5755, 0.6504, 0.7965], ["O", 0.8892, 0.1783, 0.8447], ["O", 0.6134, 0.3176, 0.8294], ["O", 0.6559, 0.3455, 0.6632], ["N", 0.4456, 0.6501, 0.7217], ["O", 0.501, 0.9842, 0.6664], ["O", 0.3449, 0.7389, 0.8461], ["N", 0.6484, 0.8416, 0.8473], ["O", 0.4522, 0.0332, 0.8539], ["Hf", 0.9622, 0.8142, 0.8707], ["O", 0.179, 0.0312, 0.902], ["Hf", 0.8153, 0.0053, 0.8698], ["O", 0.2991, 0.3306, 0.72], ["O", 0.2075, 0.0353, 0.7136], ["Hf", 0.3433, 0.5076, 0.6884], ["O", 0.8412, 0.6746, 0.6637], ["O", 0.1259, 0.646, 0.8171], ["Y", 0.4923, 0.3568, 0.9237], ["O", 0.0951, 0.1071, 0.7644], ["O", 0.1597, 0.3544, 0.8485], ["Hf", 0.9772, 0.352, 0.6909], ["Hf", 0.8874, 0.0365, 0.7523], ["Hf", 0.6688, 0.3176, 0.7459], ["O", 0.4211, 0.3198, 0.8714], ["O", 0.3356, 0.1684, 0.6648], ["N", 0.8266, 0.8473, 0.8956], ["O", 0.0026, 0.1878, 0.7162], ["Hf", 0.8511, 0.511, 0.9317], ["Hf", 0.6281, 0.6787, 0.8745], ["O", 0.6186, 0.587, 0.9141], ["Hf", 0.2624, 0.6638, 0.7433], ["O", 0.9509, 0.9552, 0.843], ["O", 0.2903, 0.3428, 0.7834], ["Y", 0.018, 0.8381, 0.6899], ["O", 0.9733, 0.2411, 0.7772], ["Hf", 0.1798, 0.1745, 0.6876], ["N", 0.664, 0.8187, 0.9584], ["Hf", 0.3266, 0.1108, 0.8684], ["O", 0.691, 0.4943, 0.7246], ["Hf", 0.3063, 0.4732, 0.8789], ["O", 0.5279, 0.3534, 0.7714], ["N", 0.7857, 0.6544, 0.8477], ["Y", 0.4382, 0.3762, 0.8195], ["Hf", 0.7575, 0.4567, 0.8569], ["N", 0.4573, 0.6848, 0.8973], ["Hf", 0.154, 0.332, 0.7524], ["O", 0.7743, 0.7028, 0.7653], ["Hf", 0.4888, 0.7566, 0.8149], ["O", 0.9789, 0.6592, 0.8958], ["O", 0.8513, 0.4709, 0.7751], ["Hf", 0.182, 0.8379, 0.8028], ["O", 0.9654, 0.6565, 0.7156], ["O", 0.2611, 0.1502, 0.8294], ["O", 0.6965, 0.4053, 0.8984], ["O", 0.105, 0.2816, 0.9621], ["Hf", 0.4964, 0.6494, 0.9408], ["O", 0.8529, 0.1748, 0.6653], ["O", 0.9907, 0.805, 0.7953], ["O", 0.6736, 0.8548, 0.6655], ["Hf", 0.5301, 0.9875, 0.7545], ["Hf", 0.3063, 0.9853, 0.9338], ["O", 0.362, 0.6756, 0.6654], ["Hf", 0.9843, 0.3317, 0.8789], ["O", 0.0115, 0.5248, 0.9572], ["O", 0.5785, 0.9609, 0.804], ["O", 0.1658, 0.339, 0.6657], ["O", 0.1573, 0.4768, 0.7167], ["Hf", 0.1326, 0.6568, 0.8628], ["N", 0.6796, 0.9736, 0.7263], ["Y", 0.657, 0.1694, 0.9246], ["O", 0.4754, 0.4776, 0.9621], ["Hf", 0.5155, 0.8297, 0.6945], ["O", 0.8705, 0.3284, 0.9137], ["O", 0.9853, 0.1557, 0.8993], ["N", 0.2921, 0.8309, 0.9036], ["O", 0.4599, 0.1444, 0.9077], ["Y", 0.5608, 0.5587, 0.7501], ["Hf", 0.794, 0.7796, 0.8077], ["Y", 0.0641, 0.1531, 0.816], ["O", 0.4824, 0.4953, 0.6651], ["O", 0.8947, 0.9118, 0.7205], ["Hf", 0.8287, 0.8181, 0.9402], ["O", 0.148, 0.8538, 0.8498], ["Hf", 0.8032, 0.4975, 0.6858], ["O", 0.6609, 0.0168, 0.8941], ["Y", 0.9864, 0.4248, 0.8024], ["O", 0.4595, 0.5553, 0.8464], ["N", 0.8411, 0.6568, 0.9571], ["Y", 0.3215, 0.1584, 0.7569], ["Hf", 0.5385, 0.1126, 0.8136], ["O", 0.4871, 0.0254, 0.9574], ["O", 0.2049, 0.8729, 0.6662], ["O", 0.3734, 0.8631, 0.7192], ["Hf", 0.9245, 0.6569, 0.7575], ["O", 0.1797, 0.8183, 0.959], ["N", 0.3649, 0.0176, 0.7878], ["Hf", 0.194, 0.6561, 0.933], ["O", 0.8363, 0.9625, 0.7927], ["O", 0.1773, 0.5061, 0.7732], ["Hf", 0.4643, 0.8633, 0.8804], ["O", 0.6682, 0.1791, 0.7757], ["O", 0.2998, 0.1553, 0.956], ["Hf", 0.3774, 0.0341, 0.6911], ["O", 0.4075, 0.775, 0.7736], ["N", 0.9371, 0.4577, 0.8515], ["O", 0.1406, 0.74, 0.7615], ["N", 0.4977, 0.1407, 0.7284], ["O", 0.6806, 0.346, 0.9561], ["N", 0.3293, 0.6508, 0.9595], ["Hf", 0.1249, 0.1735, 0.9313], ["O", 0.8275, 0.3505, 0.7158], ["O", 0.9938, 0.9911, 0.9575], ["N", 0.0083, 0.0198, 0.6657]]}, "structure_after_r2scan": {"lattice_angstrom": [[9.567, 5.524, 0.0], [-9.567, 5.524, 0.0], [0.0, 0.0, 44.988]], "sites_fractional": [["Ga", 0.9987, 0.5045, 0.6249], ["Ga", 0.1754, 0.8392, 0.6255], ["Ga", 0.0038, 0.0038, 0.6239], ["Ga", 0.1677, 0.3369, 0.6225], ["Ga", 0.3364, 0.6697, 0.6239], ["Ga", 0.339, 0.1711, 0.6226], ["Ga", 0.502, 0.5003, 0.6244], ["Ga", 0.6688, 0.8353, 0.6231], ["Ga", 0.5049, 0.0013, 0.6243], ["Ga", 0.6672, 0.3359, 0.6231], ["Ga", 0.8359, 0.6694, 0.6228], ["Ga", 0.8373, 0.1718, 0.6234], ["N", 0.1701, 0.6706, 0.6106], ["N", 0.34, 0.0043, 0.6096], ["N", 0.1707, 0.1708, 0.6094], ["N", 0.335, 0.5028, 0.6095], ["N", 0.5028, 0.8353, 0.6095], ["N", 0.5012, 0.3364, 0.6086], ["N", 0.6677, 0.669, 0.6099], ["N", 0.8355, 0.0027, 0.6095], ["N", 0.6693, 0.1681, 0.6099], ["N", 0.8336, 0.5029, 0.6083], ["N", 0.0064, 0.8374, 0.6101], ["N", 0.0023, 0.3375, 0.6092], ["Ga", 0.1668, 0.6671, 0.5668], ["Ga", 0.3341, 0.0002, 0.5663], ["Ga", 0.1672, 0.1673, 0.566], ["Ga", 0.3337, 0.5005, 0.5662], ["Ga", 0.5002, 0.8336, 0.5661], ["Ga", 0.5003, 0.3341, 0.5658], ["Ga", 0.6666, 0.6666, 0.5662], ["Ga", 0.8337, 0.0005, 0.5661], ["Ga", 0.6668, 0.1668, 0.5663], ["Ga", 0.8335, 0.5003, 0.5658], ["Ga", 0.0014, 0.8338, 0.5665], ["Ga", 0.0002, 0.3342, 0.5661], ["N", 0.0, 0.5, 0.5517], ["N", 0.1667, 0.8333, 0.5517], ["N", 0.0, 0.0, 0.5517], ["N", 0.1667, 0.3333, 0.5517], ["N", 0.3333, 0.6667, 0.5517], ["N", 0.3333, 0.1667, 0.5517], ["N", 0.5, 0.5, 0.5517], ["N", 0.6667, 0.8333, 0.5517], ["N", 0.5, 0.0, 0.5517], ["N", 0.6667, 0.3333, 0.5517], ["N", 0.8333, 0.6667, 0.5517], ["N", 0.8333, 0.1667, 0.5517], ["Ga", 0.0, 0.5, 0.5082], ["Ga", 0.1667, 0.8333, 0.5082], ["Ga", 0.0, 0.0, 0.5082], ["Ga", 0.1667, 0.3333, 0.5082], ["Ga", 0.3333, 0.6667, 0.5082], ["Ga", 0.3333, 0.1667, 0.5082], ["Ga", 0.5, 0.5, 0.5082], ["Ga", 0.6667, 0.8333, 0.5082], ["Ga", 0.5, 0.0, 0.5082], ["Ga", 0.6667, 0.3333, 0.5082], ["Ga", 0.8333, 0.6667, 0.5082], ["Ga", 0.8333, 0.1667, 0.5082], ["N", 0.1667, 0.6667, 0.494], ["N", 0.3333, 1.0, 0.494], ["N", 0.1667, 0.1667, 0.494], ["N", 0.3333, 0.5, 0.494], ["N", 0.5, 0.8333, 0.494], ["N", 0.5, 0.3333, 0.494], ["N", 0.6667, 0.6667, 0.494], ["N", 0.8333, 1.0, 0.494], ["N", 0.6667, 0.1667, 0.494], ["N", 0.8333, 0.5, 0.494], ["N", 0.0, 0.8333, 0.494], ["N", 1.0, 0.3333, 0.494], ["Ga", 0.1667, 0.6667, 0.4505], ["Ga", 0.3333, 1.0, 0.4505], ["Ga", 0.1667, 0.1667, 0.4505], ["Ga", 0.3333, 0.5, 0.4505], ["Ga", 0.5, 0.8333, 0.4505], ["Ga", 0.5, 0.3333, 0.4505], ["Ga", 0.6667, 0.6667, 0.4505], ["Ga", 0.8333, 1.0, 0.4505], ["Ga", 0.6667, 0.1667, 0.4505], ["Ga", 0.8333, 0.5, 0.4505], ["Ga", 0.0, 0.8333, 0.4505], ["Ga", 1.0, 0.3333, 0.4505], ["N", 0.0, 0.5, 0.4363], ["N", 0.1667, 0.8333, 0.4363], ["N", 0.0, 0.0, 0.4363], ["N", 0.1667, 0.3333, 0.4363], ["N", 0.3333, 0.6667, 0.4363], ["N", 0.3333, 0.1667, 0.4363], ["N", 0.5, 0.5, 0.4363], ["N", 0.6667, 0.8333, 0.4363], ["N", 0.5, 0.0, 0.4363], ["N", 0.6667, 0.3333, 0.4363], ["N", 0.8333, 0.6667, 0.4363], ["N", 0.8333, 0.1667, 0.4363], ["Ga", 0.0, 0.5, 0.3927], ["Ga", 0.1667, 0.8333, 0.3927], ["Ga", 0.0, 0.0, 0.3927], ["Ga", 0.1667, 0.3333, 0.3927], ["Ga", 0.3333, 0.6667, 0.3927], ["Ga", 0.3333, 0.1667, 0.3927], ["Ga", 0.5, 0.5, 0.3927], ["Ga", 0.6667, 0.8333, 0.3927], ["Ga", 0.5, 0.0, 0.3927], ["Ga", 0.6667, 0.3333, 0.3927], ["Ga", 0.8333, 0.6667, 0.3927], ["Ga", 0.8333, 0.1667, 0.3927], ["N", 0.1667, 0.6667, 0.3785], ["N", 0.3333, 1.0, 0.3785], ["N", 0.1667, 0.1667, 0.3785], ["N", 0.3333, 0.5, 0.3785], ["N", 0.5, 0.8333, 0.3785], ["N", 0.5, 0.3333, 0.3785], ["N", 0.6667, 0.6667, 0.3785], ["N", 0.8333, 1.0, 0.3785], ["N", 0.6667, 0.1667, 0.3785], ["N", 0.8333, 0.5, 0.3785], ["N", 0.0, 0.8333, 0.3785], ["N", 1.0, 0.3333, 0.3785], ["H", 0.3333, 1.0, 0.3558], ["H", 0.1667, 0.1667, 0.3558], ["H", 0.3333, 0.5, 0.3558], ["H", 0.5, 0.8333, 0.3558], ["H", 0.6667, 0.6667, 0.3558], ["H", 0.6667, 0.1667, 0.3558], ["H", 0.8333, 0.5, 0.3558], ["H", 0.0, 0.8333, 0.3558], ["H", 1.0, 0.3333, 0.3558], ["Ga", 0.9998, 0.5027, 0.9991], ["Ga", 0.1625, 0.827, 0.0001], ["Ga", 0.0012, 0.9993, 0.0], ["Ga", 0.1629, 0.3307, 0.9996], ["Ga", 0.33, 0.6617, 0.0003], ["Ga", 0.3272, 0.164, 0.998], ["Ga", 0.4957, 0.4935, 0.0019], ["Ga", 0.6607, 0.8278, 0.9996], ["Ga", 0.4938, 0.996, 0.9978], ["Ga", 0.6661, 0.3341, 0.9979], ["Ga", 0.8296, 0.661, 0.9986], ["Ga", 0.8354, 0.1667, 0.007], ["N", 0.1642, 0.6636, 0.015], ["N", 0.3295, 0.9984, 0.0132], ["N", 0.1648, 0.1645, 0.0145], ["N", 0.328, 0.4939, 0.0153], ["N", 0.4973, 0.8338, 0.014], ["N", 0.4975, 0.3251, 0.0135], ["N", 0.6642, 0.6625, 0.0149], ["N", 0.8323, 0.9974, 0.0141], ["N", 0.6646, 0.1645, 0.0125], ["N", 0.8314, 0.4961, 0.0139], ["N", 0.9975, 0.8308, 0.0139], ["N", 0.9987, 0.3369, 0.0147], ["Ga", 0.1666, 0.6665, 0.0578], ["Ga", 0.3325, 0.0001, 0.0569], ["Ga", 0.1672, 0.1666, 0.0575], ["Ga", 0.3326, 0.4994, 0.0579], ["Ga", 0.4995, 0.8336, 0.0572], ["Ga", 0.4993, 0.3317, 0.0572], ["Ga", 0.6669, 0.666, 0.0576], ["Ga", 0.8332, 0.9977, 0.0582], ["Ga", 0.6642, 0.1665, 0.0575], ["Ga", 0.8332, 0.4999, 0.0572], ["Ga", 0.9997, 0.8324, 0.0572], ["Ga", 0.002, 0.3363, 0.0584], ["N", 0.0, 0.5, 0.072], ["N", 0.1667, 0.8333, 0.072], ["N", 0.0, 0.0, 0.072], ["N", 0.1667, 0.3333, 0.072], ["N", 0.3333, 0.6667, 0.072], ["N", 0.3333, 0.1667, 0.072], ["N", 0.5, 0.5, 0.072], ["N", 0.6667, 0.8333, 0.072], ["N", 0.5, 0.0, 0.072], ["N", 0.6667, 0.3333, 0.072], ["N", 0.8333, 0.6667, 0.072], ["N", 0.8333, 0.1667, 0.072], ["Ga", 0.0, 0.5, 0.1155], ["Ga", 0.1667, 0.8333, 0.1155], ["Ga", 0.0, 0.0, 0.1155], ["Ga", 0.1667, 0.3333, 0.1155], ["Ga", 0.3333, 0.6667, 0.1155], ["Ga", 0.3333, 0.1667, 0.1155], ["Ga", 0.5, 0.5, 0.1155], ["Ga", 0.6667, 0.8333, 0.1155], ["Ga", 0.5, 0.0, 0.1155], ["Ga", 0.6667, 0.3333, 0.1155], ["Ga", 0.8333, 0.6667, 0.1155], ["Ga", 0.8333, 0.1667, 0.1155], ["N", 0.1667, 0.6667, 0.1297], ["N", 0.3333, 1.0, 0.1297], ["N", 0.1667, 0.1667, 0.1297], ["N", 0.3333, 0.5, 0.1297], ["N", 0.5, 0.8333, 0.1297], ["N", 0.5, 0.3333, 0.1297], ["N", 0.6667, 0.6667, 0.1297], ["N", 0.8333, 1.0, 0.1297], ["N", 0.6667, 0.1667, 0.1297], ["N", 0.8333, 0.5, 0.1297], ["N", 0.0, 0.8333, 0.1297], ["N", 1.0, 0.3333, 0.1297], ["Ga", 0.1667, 0.6667, 0.1732], ["Ga", 0.3333, 1.0, 0.1732], ["Ga", 0.1667, 0.1667, 0.1732], ["Ga", 0.3333, 0.5, 0.1732], ["Ga", 0.5, 0.8333, 0.1732], ["Ga", 0.5, 0.3333, 0.1732], ["Ga", 0.6667, 0.6667, 0.1732], ["Ga", 0.8333, 1.0, 0.1732], ["Ga", 0.6667, 0.1667, 0.1732], ["Ga", 0.8333, 0.5, 0.1732], ["Ga", 0.0, 0.8333, 0.1732], ["Ga", 1.0, 0.3333, 0.1732], ["N", 0.0, 0.5, 0.1874], ["N", 0.1667, 0.8333, 0.1874], ["N", 0.0, 0.0, 0.1874], ["N", 0.1667, 0.3333, 0.1874], ["N", 0.3333, 0.6667, 0.1874], ["N", 0.3333, 0.1667, 0.1874], ["N", 0.5, 0.5, 0.1874], ["N", 0.6667, 0.8333, 0.1874], ["N", 0.5, 0.0, 0.1874], ["N", 0.6667, 0.3333, 0.1874], ["N", 0.8333, 0.6667, 0.1874], ["N", 0.8333, 0.1667, 0.1874], ["Ga", 0.0, 0.5, 0.2309], ["Ga", 0.1667, 0.8333, 0.2309], ["Ga", 0.0, 0.0, 0.2309], ["Ga", 0.1667, 0.3333, 0.2309], ["Ga", 0.3333, 0.6667, 0.2309], ["Ga", 0.3333, 0.1667, 0.2309], ["Ga", 0.5, 0.5, 0.2309], ["Ga", 0.6667, 0.8333, 0.2309], ["Ga", 0.5, 0.0, 0.2309], ["Ga", 0.6667, 0.3333, 0.2309], ["Ga", 0.8333, 0.6667, 0.2309], ["Ga", 0.8333, 0.1667, 0.2309], ["N", 0.1667, 0.6667, 0.2452], ["N", 0.3333, 1.0, 0.2452], ["N", 0.1667, 0.1667, 0.2452], ["N", 0.3333, 0.5, 0.2452], ["N", 0.5, 0.8333, 0.2452], ["N", 0.5, 0.3333, 0.2452], ["N", 0.6667, 0.6667, 0.2452], ["N", 0.8333, 1.0, 0.2452], ["N", 0.6667, 0.1667, 0.2452], ["N", 0.8333, 0.5, 0.2452], ["N", 0.0, 0.8333, 0.2452], ["N", 1.0, 0.3333, 0.2452], ["H", 0.3333, 1.0, 0.2678], ["H", 0.1667, 0.1667, 0.2678], ["H", 0.3333, 0.5, 0.2678], ["H", 0.5, 0.8333, 0.2678], ["H", 0.6667, 0.6667, 0.2678], ["H", 0.6667, 0.1667, 0.2678], ["H", 0.8333, 0.5, 0.2678], ["H", 0.0, 0.8333, 0.2678], ["H", 1.0, 0.3333, 0.2678], ["N", 0.972, 0.4913, 0.6655], ["Hf", 0.8384, 0.0069, 0.6878], ["N", 0.155, 0.5204, 0.8929], ["O", 0.2835, 0.3497, 0.9144], ["O", 0.5765, 0.6515, 0.7968], ["O", 0.8872, 0.1749, 0.8448], ["O", 0.6145, 0.3162, 0.8298], ["O", 0.6545, 0.342, 0.6629], ["N", 0.4441, 0.6493, 0.7217], ["O", 0.5001, 0.984, 0.666], ["O", 0.3425, 0.7342, 0.8459], ["N", 0.6457, 0.8395, 0.8475], ["O", 0.4505, 0.0278, 0.8532], ["Hf", 0.963, 0.8149, 0.8718], ["O", 0.1698, 0.0206, 0.902], ["Hf", 0.8122, 0.0022, 0.87], ["O", 0.2986, 0.3286, 0.7195], ["O", 0.2077, 0.034, 0.7135], ["Hf", 0.344, 0.5049, 0.6885], ["O", 0.8406, 0.6725, 0.6638], ["O", 0.1211, 0.646, 0.8171], ["Y", 0.4859, 0.3483, 0.9231], ["O", 0.0972, 0.111, 0.7645], ["O", 0.158, 0.3478, 0.8482], ["Hf", 0.9758, 0.3518, 0.6912], ["Hf", 0.8844, 0.0361, 0.7523], ["Hf", 0.668, 0.3167, 0.746], ["O", 0.408, 0.3053, 0.8713], ["O", 0.3343, 0.1666, 0.6646], ["N", 0.8218, 0.842, 0.8959], ["O", 0.0031, 0.1865, 0.7157], ["Hf", 0.8475, 0.5077, 0.9312], ["Hf", 0.6262, 0.675, 0.8743], ["O", 0.6113, 0.5751, 0.9132], ["Hf", 0.263, 0.6629, 0.7433], ["O", 0.9491, 0.9529, 0.844], ["O", 0.2989, 0.3504, 0.782], ["Y", 0.0167, 0.8353, 0.6909], ["O", 0.9721, 0.2397, 0.7769], ["Hf", 0.1797, 0.1722, 0.6876], ["N", 0.6605, 0.814, 0.9582], ["Hf", 0.3171, 0.0954, 0.8676], ["O", 0.6754, 0.4826, 0.7232], ["Hf", 0.3041, 0.4648, 0.8784], ["O", 0.5292, 0.3496, 0.7724], ["N", 0.788, 0.6539, 0.8482], ["Y", 0.4348, 0.3677, 0.8196], ["Hf", 0.7576, 0.455, 0.857], ["N", 0.4558, 0.6807, 0.8972], ["Hf", 0.1546, 0.3313, 0.7524], ["O", 0.7736, 0.6935, 0.7663], ["Hf", 0.4876, 0.7551, 0.8146], ["O", 0.9755, 0.6556, 0.8964], ["O", 0.8547, 0.4702, 0.7748], ["Hf", 0.1855, 0.8411, 0.8032], ["O", 0.9563, 0.6521, 0.7166], ["O", 0.2571, 0.1412, 0.8281], ["O", 0.6921, 0.394, 0.8982], ["O", 0.0993, 0.2755, 0.9622], ["Hf", 0.4934, 0.6431, 0.9403], ["O", 0.8547, 0.1746, 0.6651], ["O", 0.9946, 0.81, 0.7958], ["O", 0.6742, 0.8563, 0.6654], ["Hf", 0.5294, 0.9869, 0.7548], ["Hf", 0.3033, 0.9791, 0.9335], ["O", 0.3622, 0.673, 0.6653], ["Hf", 0.9823, 0.3289, 0.8793], ["O", 0.0076, 0.5224, 0.9572], ["O", 0.5805, 0.9589, 0.8035], ["O", 0.167, 0.3374, 0.6653], ["O", 0.1576, 0.4755, 0.7166], ["Hf", 0.1309, 0.6544, 0.8626], ["N", 0.6809, 0.9732, 0.726], ["Y", 0.6546, 0.1686, 0.9237], ["O", 0.4724, 0.4716, 0.962], ["Hf", 0.5147, 0.8276, 0.6945], ["O", 0.8699, 0.3259, 0.9143], ["O", 0.9818, 0.152, 0.9], ["N", 0.2883, 0.8254, 0.9034], ["O", 0.4532, 0.1355, 0.9069], ["Y", 0.5563, 0.5521, 0.7511], ["Hf", 0.7938, 0.7764, 0.8079], ["Y", 0.0583, 0.1455, 0.8158], ["O", 0.4827, 0.4944, 0.6646], ["O", 0.8967, 0.9122, 0.7209], ["Hf", 0.8279, 0.8172, 0.9403], ["O", 0.1509, 0.8563, 0.8506], ["Hf", 0.7971, 0.4946, 0.6862], ["O", 0.6578, 0.014, 0.8942], ["Y", 0.9844, 0.42, 0.8025], ["O", 0.46, 0.5475, 0.8466], ["N", 0.8372, 0.6537, 0.957], ["Y", 0.3218, 0.1582, 0.7568], ["Hf", 0.5422, 0.1115, 0.8134], ["O", 0.4854, 0.0227, 0.9572], ["O", 0.2017, 0.8692, 0.6663], ["O", 0.3741, 0.8625, 0.7189], ["Hf", 0.9308, 0.6589, 0.759], ["O", 0.1783, 0.8138, 0.9592], ["N", 0.3707, 0.0171, 0.7873], ["Hf", 0.1909, 0.6491, 0.9326], ["O", 0.8396, 0.9606, 0.7926], ["O", 0.1745, 0.5049, 0.7731], ["Hf", 0.4627, 0.8593, 0.8802], ["O", 0.6703, 0.1781, 0.7755], ["O", 0.2973, 0.1509, 0.9558], ["Hf", 0.3777, 0.0327, 0.6913], ["O", 0.4072, 0.7721, 0.7735], ["N", 0.9363, 0.4548, 0.8517], ["O", 0.1462, 0.7465, 0.7615], ["N", 0.4979, 0.1388, 0.7284], ["O", 0.6775, 0.3428, 0.9561], ["N", 0.3265, 0.6441, 0.9593], ["Hf", 0.1218, 0.1693, 0.9311], ["O", 0.8253, 0.3494, 0.7156], ["O", 0.9923, 0.9875, 0.958], ["N", 0.0076, 0.0163, 0.6658]]}, "definitions": "The barrier for holes is the channel's valence edge less the insulator's, and that for electrons is the insulator's conduction edge less the channel's. By our own rule, the glass's valence edge passes over one filled level for every 20 anions, which in oxides usually puts it 0.2 to 0.7 eV under the highest, and with nitrogen can put it further. Its conduction edge passes over up to as many empty levels that are spread over fewer than ten atoms.", "run_times": ["r²SCAN and HSE06 on the channel's crystal (4 atoms): 11 s on 16 vCPUs (Intel Xeon).", "melt, quench and vibrations of the glass with PET-MAD, 6 runs (101 atoms): 1,137 to 1,659 s each on 4 vCPUs (AMD EPYC, Intel Xeon).", "r²SCAN relaxation of the glass in the DFT code, 6 runs (101 atoms): 248 to 1,466 s each on 16 vCPUs (Intel Xeon).", "levels of the glass in the DFT code, once with HSE06 and twice with dielectric-dependent PBE0, 6 runs (101 atoms): 626 to 1,851 s each on 16 vCPUs (Intel Xeon).", "melt and quench of the insulator on the channel with PET-MAD, 10 runs (285 atoms): 1,179 to 1,441 s each on 16 vCPUs (AMD EPYC, Intel Xeon).", "r²SCAN relaxation of the stack in the DFT code, 10 runs (375 atoms): 516 to 1,378 s each on 16 vCPUs (Intel Xeon)."]}